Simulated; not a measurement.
{"material": "amorphous B₂Hf₂O₇ on InAs", "family": "amorphous insulators on silicon, germanium and other cubic channels", "design": {"channel": "InAs", "host": "B", "guest": "Hf", "share": 0.5, "nitrogen": 0}, "what": "one periodic stack of amorphous B₂Hf₂O₇ and InAs(001), with two interfaces", "formula": "Hf30In48As40B30O117", "method": "A stack is periodic, with two abrupt interfaces on InAs(001), and has no native oxide, interlayer, hydrogen or fixed charge. Both of the channel's faces end in In. The insulator has just enough extra anions to take the electrons of the faces' cut bonds. The insulator was melted and quenched between the faces by the learned potential PET-MAD, with every mass set to 25 u, under restraints that keep the channel whole, its back bonds free of anions, the anions apart and the film unpolarised. Then r²SCAN relaxed it for up to about eight steps at one k-point, with the channel's inner planes held, and lined up the two sides by the potentials at their atoms. The insulator's edges are medians over 6 cells of the glass alone, which PET-MAD quenched and r²SCAN relaxed. They are from PBE0 with 1/ε∞ of exact exchange, in one snapshot of PET-MAD's zero-point and 300 K vibrations. The channel's edges are HSE06's at r²SCAN's lattice, with the valence edge raised as spin–orbit coupling raises r²SCAN's. The code is our DFT code, but for the channel's lattice and spin–orbit shift and the glass's ε∞, which are VASP's.", "check_against_measurements": {"summary": "This method failed its check, against internal photoemission from one group on 12 channels and photoemission from seven groups on silicon. Between channels, a change in the insulator's conduction edge over the channel's valence edge was 0.68 eV off (root mean square), where 0.5 was allowed and predicting no change gives 0.70. A change of insulator was 0.69 eV off for electrons, against 0.64, and 0.87 for holes, against 0.92. Without silica, both were about twice as far off as predicting no change. Against internal photoemission, the conduction edges of insulators other than silica lay 0.5 eV too low on silicon, on average, and 0.5 eV too high on germanium. Barriers for holes were 0.7 eV too high on average, and Al₂O₃'s and HfO₂'s on silicon 0.9 to 2.3 eV too high. Nine of the alloy channels weren't compared, SiGe among them. The channel's gap, which the barrier for electrons subtracts, is unchecked, as are the density, the permittivity and the bonds.", "properties": {}}, "caveats": ["The potential feels no long-range field, and it sets where the ions near the interface end up, and so the interface's dipole. Melting eight pairs again in r²SCAN moved their mean barriers by up to 0.7 eV, and the standard errors leave that out.", "A stack has a gap if r²SCAN gives it over 0.3 eV at its one k-point. The others are averaged in, and the mean is unsound if they are the majority.", "By our own rule, a cell is partly crystallised if its cations' strongest Bragg peak is over half a perfect crystal's. Glassy ones have 0.15 to 0.4 of it, and some lie between.", "The hybrid's gaps of these glasses can miss those of real films by about 2 eV either way. Silica's is 9.9 eV against a measured 8.9 (Afanas'ev and Stesmans, 2000)."], "this_stack": {"electron_barrier_ev": 4.369, "hole_barrier_ev": 2.719, "r2scan_gap_at_one_k_point_ev": 1.324}, "mean_of_all_stacks": {"electron_barrier_ev": 4.048, "hole_barrier_ev": 3.04, "percent_with_a_gap": 100.0}, "partly_crystallised": false, "strongest_bragg_peak_of_the_cations": 0.122, "mean_atom_of_the_channel_faces": {"bonds_to_insulator_anions": 2.438, "bonds_to_insulator_cations": 0.125, "bonds_along_the_face": 0.0, "share_with_under_four_bonds": 0.0}, "largest_force_left_ev_angstrom": 0.4, "quench_ps": 13.8, "structure_from_learned_potential": {"lattice_angstrom": [[12.219, 0.0, 0.0], [0.0, 12.219, 0.0], [0.0, 0.0, 32.476]], "sites_fractional": [["In", 0.9893, 0.9885, 0.4767], ["In", 0.2781, 0.3021, 0.4688], ["In", 0.9743, 0.4732, 0.4725], ["In", 0.2934, 0.8094, 0.4735], ["In", 0.5294, 0.0192, 0.4567], ["In", 0.7576, 0.241, 0.4663], ["In", 0.5363, 0.5105, 0.4681], ["In", 0.7843, 0.7619, 0.4719], ["As", 0.125, 0.3873, 0.4233], ["As", 0.381, 0.1495, 0.4237], ["As", 0.1322, 0.8847, 0.4274], ["As", 0.3908, 0.6442, 0.429], ["As", 0.6345, 0.3707, 0.4205], ["As", 0.8933, 0.1252, 0.4219], ["As", 0.6437, 0.8681, 0.4212], ["As", 0.8798, 0.621, 0.4233], ["In", 0.0091, 0.2553, 0.3752], ["In", 0.2546, 0.0102, 0.3782], ["In", 0.0054, 0.7529, 0.378], ["In", 0.2592, 0.5144, 0.3785], ["In", 0.504, 0.2571, 0.3732], ["In", 0.7593, 0.0056, 0.376], ["In", 0.5066, 0.7539, 0.3753], ["In", 0.7544, 0.5054, 0.3751], ["As", 0.125, 0.125, 0.3292], ["As", 0.375, 0.375, 0.3292], ["As", 0.125, 0.625, 0.3292], ["As", 0.375, 0.875, 0.3292], ["As", 0.625, 0.125, 0.3292], ["As", 0.875, 0.375, 0.3292], ["As", 0.625, 0.625, 0.3292], ["As", 0.875, 0.875, 0.3292], ["In", 0.0, 0.0, 0.2822], ["In", 0.25, 0.25, 0.2822], ["In", 0.0, 0.5, 0.2822], ["In", 0.25, 0.75, 0.2822], ["In", 0.5, 0.0, 0.2822], ["In", 0.75, 0.25, 0.2822], ["In", 0.5, 0.5, 0.2822], ["In", 0.75, 0.75, 0.2822], ["As", 0.125, 0.375, 0.2351], ["As", 0.375, 0.125, 0.2351], ["As", 0.125, 0.875, 0.2351], ["As", 0.375, 0.625, 0.2351], ["As", 0.625, 0.375, 0.2351], ["As", 0.875, 0.125, 0.2351], ["As", 0.625, 0.875, 0.2351], ["As", 0.875, 0.625, 0.2351], ["In", 0.0, 0.25, 0.1881], ["In", 0.25, 0.0, 0.1881], ["In", 0.0, 0.75, 0.1881], ["In", 0.25, 0.5, 0.1881], ["In", 0.5, 0.25, 0.1881], ["In", 0.75, 0.0, 0.1881], ["In", 0.5, 0.75, 0.1881], ["In", 0.75, 0.5, 0.1881], ["As", 0.125, 0.125, 0.1411], ["As", 0.375, 0.375, 0.1411], ["As", 0.125, 0.625, 0.1411], ["As", 0.375, 0.875, 0.1411], ["As", 0.625, 0.125, 0.1411], ["As", 0.875, 0.375, 0.1411], ["As", 0.625, 0.625, 0.1411], ["As", 0.875, 0.875, 0.1411], ["In", 0.0007, 0.9996, 0.093], ["In", 0.2491, 0.2506, 0.0964], ["In", 0.991, 0.5089, 0.0957], ["In", 0.2448, 0.7574, 0.0935], ["In", 0.4991, 0.9994, 0.0953], ["In", 0.7411, 0.2575, 0.0939], ["In", 0.5074, 0.4916, 0.0946], ["In", 0.7507, 0.7491, 0.0947], ["As", 0.1149, 0.3753, 0.0541], ["As", 0.3746, 0.1296, 0.0513], ["As", 0.125, 0.8819, 0.042], ["As", 0.3682, 0.6151, 0.0527], ["As", 0.6406, 0.3933, 0.0412], ["As", 0.8552, 0.114, 0.0491], ["As", 0.6189, 0.867, 0.0507], ["As", 0.8731, 0.6294, 0.0437], ["In", 0.9695, 0.2625, 0.0153], ["In", 0.2542, 0.0158, 0.9992], ["In", 0.9984, 0.7517, 0.9962], ["In", 0.2188, 0.5154, 0.0095], ["In", 0.5183, 0.2429, 0.0086], ["In", 0.7305, 0.9907, 0.9992], ["In", 0.5098, 0.7156, 0.0091], ["In", 0.7693, 0.5307, 0.9816], ["O", 0.3885, 0.9548, 0.4843], ["O", 0.774, 0.5609, 0.7559], ["B", 0.3241, 0.4659, 0.9315], ["O", 0.9346, 0.8586, 0.8218], ["O", 0.9386, 0.9956, 0.9139], ["O", 0.2409, 0.0945, 0.7544], ["O", 0.4759, 0.9043, 0.7861], ["O", 0.6323, 0.9233, 0.9483], ["O", 0.9494, 0.9699, 0.7627], ["O", 0.9483, 0.4009, 0.7326], ["O", 0.3309, 0.3861, 0.7103], ["O", 0.4789, 0.0442, 0.6773], ["O", 0.803, 0.8589, 0.9016], ["B", 0.9199, 0.4993, 0.6609], ["Hf", 0.6786, 0.2261, 0.7394], ["O", 0.3056, 0.7987, 0.8108], ["O", 0.3157, 0.0191, 0.8362], ["O", 0.4313, 0.131, 0.5493], ["O", 0.5801, 0.9855, 0.5484], ["O", 0.8597, 0.2825, 0.5915], ["O", 0.2906, 0.4148, 0.9657], ["B", 0.6898, 0.8231, 0.6995], ["O", 0.2946, 0.5828, 0.5282], ["Hf", 0.6473, 0.6011, 0.794], ["Hf", 0.5455, 0.5174, 0.6035], ["O", 0.4456, 0.8861, 0.6019], ["O", 0.6912, 0.4391, 0.9339], ["O", 0.5803, 0.8381, 0.7107], ["B", 0.1446, 0.0075, 0.5744], ["O", 0.0191, 0.2585, 0.9518], ["O", 0.8531, 0.3666, 0.4966], ["Hf", 0.7825, 0.8254, 0.8391], ["B", 0.0706, 0.5386, 0.5447], ["O", 0.38, 0.5074, 0.6223], ["O", 0.9167, 0.9679, 0.6212], ["Hf", 0.1725, 0.6756, 0.9212], ["B", 0.1817, 0.4215, 0.8236], ["O", 0.9965, 0.7289, 0.9302], ["Hf", 0.2775, 0.9491, 0.7849], ["O", 0.8138, 0.4936, 0.6706], ["B", 0.703, 0.1503, 0.8865], ["O", 0.6681, 0.763, 0.7917], ["B", 0.3769, 0.836, 0.9513], ["O", 0.3125, 0.2314, 0.6398], ["Hf", 0.9652, 0.2688, 0.7006], ["Hf", 0.094, 0.6736, 0.629], ["O", 0.3752, 0.2532, 0.8452], ["O", 0.1889, 0.3465, 0.5922], ["O", 0.9239, 0.1456, 0.8661], ["B", 0.3805, 0.0039, 0.869], ["B", 0.8704, 0.9146, 0.9294], ["O", 0.8922, 0.4612, 0.5803], ["O", 0.107, 0.5746, 0.5804], ["O", 0.8968, 0.3905, 0.9735], ["O", 0.0791, 0.9629, 0.5448], ["O", 0.7529, 0.9158, 0.7083], ["O", 0.288, 0.8216, 0.5379], ["Hf", 0.7618, 0.4062, 0.5483], ["O", 0.1747, 0.7518, 0.8653], ["Hf", 0.9337, 0.8827, 0.5614], ["O", 0.9849, 0.5856, 0.66], ["O", 0.9695, 0.4016, 0.9039], ["Hf", 0.6118, 0.8307, 0.5737], ["O", 0.4928, 0.8038, 0.5315], ["B", 0.0618, 0.4476, 0.8844], ["O", 0.3906, 0.9447, 0.9664], ["O", 0.3834, 0.4273, 0.4922], ["O", 0.6603, 0.1187, 0.6795], ["O", 0.8602, 0.8904, 0.9704], ["Hf", 0.4866, 0.7946, 0.8339], ["O", 0.3754, 0.0768, 0.901], ["O", 0.5877, 0.522, 0.6594], ["O", 0.7277, 0.7272, 0.6859], ["O", 0.4567, 0.4117, 0.811], ["Hf", 0.4778, 0.8908, 0.6626], ["O", 0.3402, 0.8333, 0.6825], ["O", 0.0617, 0.1867, 0.7404], ["B", 0.8538, 0.2189, 0.8456], ["O", 0.4257, 0.3278, 0.5735], ["O", 0.1839, 0.3616, 0.7878], ["O", 0.8753, 0.1693, 0.6509], ["O", 0.478, 0.5491, 0.5362], ["O", 0.1035, 0.3924, 0.8516], ["B", 0.9101, 0.3788, 0.6064], ["O", 0.8909, 0.2866, 0.817], ["B", 0.9966, 0.9204, 0.7962], ["B", 0.5554, 0.1153, 0.6621], ["O", 0.9573, 0.3892, 0.6447], ["Hf", 0.5543, 0.2352, 0.5735], ["Hf", 0.2237, 0.2621, 0.7448], ["O", 0.3119, 0.5726, 0.9204], ["O", 0.0999, 0.4276, 0.5318], ["O", 0.5612, 0.3094, 0.7106], ["O", 0.3777, 0.4064, 0.9009], ["B", 0.3763, 0.5128, 0.5204], ["Hf", 0.5194, 0.049, 0.9377], ["O", 0.4947, 0.6302, 0.8166], ["Hf", 0.4028, 0.961, 0.5466], ["O", 0.112, 0.9405, 0.7969], ["O", 0.1866, 0.2302, 0.9154], ["O", 0.6932, 0.5274, 0.5032], ["B", 0.6923, 0.6072, 0.5341], ["O", 0.5372, 0.1711, 0.6272], ["O", 0.5517, 0.5309, 0.8888], ["Hf", 0.7692, 0.0096, 0.6556], ["O", 0.2017, 0.8994, 0.7256], ["Hf", 0.6974, 0.5724, 0.6994], ["O", 0.9237, 0.5202, 0.8225], ["O", 0.6492, 0.9123, 0.6333], ["O", 0.1395, 0.3121, 0.6898], ["Hf", 0.2525, 0.3769, 0.655], ["O", 0.7473, 0.5803, 0.842], ["B", 0.1217, 0.2012, 0.9467], ["O", 0.6065, 0.107, 0.9866], ["B", 0.8307, 0.1913, 0.6144], ["B", 0.2293, 0.8375, 0.6911], ["B", 0.016, 0.0022, 0.6382], ["O", 0.6244, 0.771, 0.8714], ["O", 0.5314, 0.6874, 0.5979], ["O", 0.8885, 0.0509, 0.5246], ["O", 0.6371, 0.6516, 0.9745], ["B", 0.9042, 0.6849, 0.9122], ["O", 0.5644, 0.543, 0.742], ["O", 0.6956, 0.7165, 0.5267], ["O", 0.2755, 0.7982, 0.944], ["O", 0.0086, 0.589, 0.516], ["O", 0.2152, 0.271, 0.5284], ["O", 0.1328, 0.6397, 0.982], ["O", 0.4551, 0.9216, 0.8747], ["O", 0.2123, 0.5456, 0.6535], ["O", 0.6912, 0.2421, 0.532], ["O", 0.7664, 0.8992, 0.5621], ["O", 0.597, 0.1298, 0.893], ["O", 0.916, 0.8405, 0.4997], ["O", 0.6766, 0.0834, 0.4798], ["Hf", 0.47, 0.4031, 0.7424], ["B", 0.9604, 0.3568, 0.9413], ["B", 0.1645, 0.3546, 0.5514], ["O", 0.9026, 0.6693, 0.8696], ["B", 0.884, 0.0828, 0.897], ["O", 0.0222, 0.0203, 0.6789], ["O", 0.7424, 0.2151, 0.8554], ["B", 0.6217, 0.4857, 0.9112], ["O", 0.7801, 0.1004, 0.9125], ["O", 0.833, 0.209, 0.7266], ["Hf", 0.7326, 0.0571, 0.5383], ["O", 0.8109, 0.6611, 0.9344], ["O", 0.6979, 0.5624, 0.5723], ["O", 0.6119, 0.0966, 0.7636], ["O", 0.7012, 0.3577, 0.7745], ["O", 0.2576, 0.5019, 0.8309], ["O", 0.6344, 0.3764, 0.5887], ["O", 0.288, 0.682, 0.6121], ["Hf", 0.856, 0.4144, 0.7815], ["Hf", 0.6265, 0.9415, 0.7666], ["O", 0.9974, 0.7686, 0.5941], ["O", 0.4423, 0.2065, 0.9527], ["O", 0.1022, 0.5399, 0.8999], ["O", 0.753, 0.1195, 0.599], ["O", 0.1399, 0.1265, 0.9764], ["B", 0.2717, 0.7532, 0.8476], ["B", 0.2982, 0.5816, 0.63], ["Hf", 0.3843, 0.7011, 0.5611], ["Hf", 0.3438, 0.2413, 0.9049], ["Hf", 0.3975, 0.5391, 0.8572], ["B", 0.8599, 0.5839, 0.8453], ["O", 0.1069, 0.0233, 0.6142], ["O", 0.3653, 0.7069, 0.8667], ["O", 0.7156, 0.9542, 0.8177], ["O", 0.4719, 0.7724, 0.9489], ["B", 0.4064, 0.308, 0.8118], ["O", 0.1517, 0.7884, 0.6682], ["Hf", 0.0824, 0.0245, 0.7355], ["O", 0.3889, 0.2693, 0.7721], ["Hf", 0.6617, 0.7714, 0.9307], ["Hf", 0.3071, 0.212, 0.5809], ["O", 0.2504, 0.0443, 0.5673]]}, "structure_after_r2scan": {"lattice_angstrom": [[12.219, 0.0, 0.0], [0.0, 12.219, 0.0], [0.0, 0.0, 32.476]], "sites_fractional": [["In", 0.9849, 0.9839, 0.4767], ["In", 0.2693, 0.2998, 0.468], ["In", 0.9675, 0.4713, 0.473], ["In", 0.2871, 0.8015, 0.4715], ["In", 0.5249, 0.016, 0.4577], ["In", 0.7531, 0.2401, 0.4661], ["In", 0.5302, 0.5107, 0.4691], ["In", 0.7781, 0.7574, 0.4698], ["As", 0.1197, 0.3896, 0.4227], ["As", 0.3774, 0.1478, 0.4244], ["As", 0.1273, 0.8826, 0.4267], ["As", 0.3889, 0.6421, 0.428], ["As", 0.6296, 0.3714, 0.4214], ["As", 0.8927, 0.1253, 0.4226], ["As", 0.6419, 0.8693, 0.4209], ["As", 0.8775, 0.6184, 0.4223], ["In", 0.0076, 0.2542, 0.3753], ["In", 0.2529, 0.0085, 0.3786], ["In", 0.0038, 0.7515, 0.3777], ["In", 0.2584, 0.5127, 0.3785], ["In", 0.5018, 0.2552, 0.374], ["In", 0.7596, 0.0066, 0.3763], ["In", 0.5063, 0.754, 0.3753], ["In", 0.7507, 0.5022, 0.3752], ["As", 0.125, 0.125, 0.3292], ["As", 0.375, 0.375, 0.3292], ["As", 0.125, 0.625, 0.3292], ["As", 0.375, 0.875, 0.3292], ["As", 0.625, 0.125, 0.3292], ["As", 0.875, 0.375, 0.3292], ["As", 0.625, 0.625, 0.3292], ["As", 0.875, 0.875, 0.3292], ["In", 0.0, 0.0, 0.2822], ["In", 0.25, 0.25, 0.2822], ["In", 0.0, 0.5, 0.2822], ["In", 0.25, 0.75, 0.2822], ["In", 0.5, 0.0, 0.2822], ["In", 0.75, 0.25, 0.2822], ["In", 0.5, 0.5, 0.2822], ["In", 0.75, 0.75, 0.2822], ["As", 0.125, 0.375, 0.2351], ["As", 0.375, 0.125, 0.2351], ["As", 0.125, 0.875, 0.2351], ["As", 0.375, 0.625, 0.2351], ["As", 0.625, 0.375, 0.2351], ["As", 0.875, 0.125, 0.2351], ["As", 0.625, 0.875, 0.2351], ["As", 0.875, 0.625, 0.2351], ["In", 0.0, 0.25, 0.1881], ["In", 0.25, 0.0, 0.1881], ["In", 0.0, 0.75, 0.1881], ["In", 0.25, 0.5, 0.1881], ["In", 0.5, 0.25, 0.1881], ["In", 0.75, 0.0, 0.1881], ["In", 0.5, 0.75, 0.1881], ["In", 0.75, 0.5, 0.1881], ["As", 0.125, 0.125, 0.1411], ["As", 0.375, 0.375, 0.1411], ["As", 0.125, 0.625, 0.1411], ["As", 0.375, 0.875, 0.1411], ["As", 0.625, 0.125, 0.1411], ["As", 0.875, 0.375, 0.1411], ["As", 0.625, 0.625, 0.1411], ["As", 0.875, 0.875, 0.1411], ["In", 0.001, 0.9968, 0.0922], ["In", 0.251, 0.2477, 0.0961], ["In", 0.993, 0.5065, 0.0947], ["In", 0.2439, 0.7569, 0.0937], ["In", 0.5006, 0.9977, 0.0947], ["In", 0.7434, 0.2535, 0.0929], ["In", 0.5099, 0.4894, 0.0943], ["In", 0.7548, 0.7451, 0.0937], ["As", 0.1162, 0.3701, 0.0529], ["As", 0.372, 0.1229, 0.0504], ["As", 0.1187, 0.871, 0.0411], ["As", 0.3683, 0.6133, 0.0549], ["As", 0.6374, 0.3852, 0.0397], ["As", 0.8511, 0.1041, 0.0477], ["As", 0.6215, 0.8644, 0.0505], ["As", 0.8667, 0.6152, 0.0426], ["In", 0.966, 0.2564, 0.0171], ["In", 0.2482, 0.0059, 0.0001], ["In", 0.0051, 0.7223, 0.996], ["In", 0.235, 0.501, 0.0092], ["In", 0.515, 0.2342, 0.0065], ["In", 0.728, 0.9802, 0.9945], ["In", 0.5087, 0.7139, 0.0108], ["In", 0.7558, 0.5142, 0.979], ["O", 0.3813, 0.9465, 0.4813], ["O", 0.7405, 0.5311, 0.7604], ["B", 0.3537, 0.4458, 0.9359], ["O", 0.9024, 0.8417, 0.8162], ["O", 0.9255, 0.9667, 0.9087], ["O", 0.2206, 0.0817, 0.7578], ["O", 0.4311, 0.8968, 0.7902], ["O", 0.6197, 0.9053, 0.9475], ["O", 0.9257, 0.9638, 0.7597], ["O", 0.9444, 0.3982, 0.7371], ["O", 0.324, 0.3681, 0.7104], ["O", 0.4688, 0.0461, 0.6686], ["O", 0.7883, 0.8306, 0.8974], ["B", 0.9087, 0.5038, 0.6639], ["Hf", 0.6555, 0.2027, 0.7308], ["O", 0.2745, 0.777, 0.8116], ["O", 0.2724, 0.9937, 0.8436], ["O", 0.4238, 0.1228, 0.5475], ["O", 0.5745, 0.9749, 0.5429], ["O", 0.8505, 0.2858, 0.5937], ["O", 0.3323, 0.3997, 0.9724], ["B", 0.6859, 0.8214, 0.698], ["O", 0.282, 0.5772, 0.527], ["Hf", 0.6202, 0.5823, 0.8002], ["Hf", 0.536, 0.5203, 0.6033], ["O", 0.4279, 0.8833, 0.5988], ["O", 0.6713, 0.4248, 0.9292], ["O", 0.5824, 0.8626, 0.7104], ["B", 0.1386, 0.9986, 0.5705], ["O", 0.0142, 0.2509, 0.9537], ["O", 0.8456, 0.3658, 0.4976], ["Hf", 0.7543, 0.8073, 0.8358], ["B", 0.0566, 0.5337, 0.5458], ["O", 0.3718, 0.5013, 0.6201], ["O", 0.921, 0.9674, 0.6172], ["Hf", 0.1796, 0.6474, 0.9196], ["B", 0.1607, 0.4065, 0.8219], ["O", 0.9945, 0.6905, 0.9317], ["Hf", 0.2497, 0.9331, 0.7886], ["O", 0.8052, 0.4968, 0.6767], ["B", 0.6881, 0.1232, 0.8856], ["O", 0.6148, 0.7473, 0.7928], ["B", 0.3661, 0.8183, 0.9515], ["O", 0.3053, 0.2214, 0.6362], ["Hf", 0.9574, 0.2749, 0.7004], ["Hf", 0.0875, 0.6688, 0.6295], ["O", 0.3539, 0.2361, 0.8447], ["O", 0.1736, 0.3369, 0.5913], ["O", 0.9063, 0.1179, 0.8619], ["B", 0.3471, 0.9811, 0.8733], ["B", 0.8558, 0.8883, 0.925], ["O", 0.8784, 0.4652, 0.5825], ["O", 0.0955, 0.5674, 0.5814], ["O", 0.8856, 0.3781, 0.974], ["O", 0.0674, 0.9566, 0.5424], ["O", 0.7705, 0.8928, 0.6926], ["O", 0.2743, 0.816, 0.5359], ["Hf", 0.7536, 0.4065, 0.5482], ["O", 0.1405, 0.723, 0.865], ["Hf", 0.926, 0.8734, 0.5604], ["O", 0.975, 0.5888, 0.6618], ["O", 0.9606, 0.3892, 0.9049], ["Hf", 0.6016, 0.8247, 0.5706], ["O", 0.479, 0.7942, 0.5295], ["B", 0.0539, 0.4304, 0.8852], ["O", 0.3799, 0.9261, 0.9682], ["O", 0.3742, 0.426, 0.4899], ["O", 0.6578, 0.0982, 0.6737], ["O", 0.843, 0.8685, 0.9659], ["Hf", 0.4531, 0.7745, 0.8356], ["O", 0.3575, 0.0606, 0.9032], ["O", 0.5771, 0.5076, 0.6594], ["O", 0.6945, 0.7129, 0.6931], ["O", 0.4384, 0.3911, 0.8113], ["Hf", 0.4681, 0.8906, 0.6587], ["O", 0.3347, 0.8345, 0.6838], ["O", 0.0464, 0.1767, 0.7376], ["B", 0.8335, 0.1898, 0.842], ["O", 0.4058, 0.3213, 0.5679], ["O", 0.1716, 0.3444, 0.7872], ["O", 0.8743, 0.1682, 0.6521], ["O", 0.4666, 0.5453, 0.5354], ["O", 0.0701, 0.393, 0.8458], ["B", 0.8978, 0.383, 0.6083], ["O", 0.8639, 0.2484, 0.8099], ["B", 0.9677, 0.9069, 0.7925], ["B", 0.5541, 0.1096, 0.6551], ["O", 0.9446, 0.3942, 0.6467], ["Hf", 0.5404, 0.2375, 0.5679], ["Hf", 0.2118, 0.2466, 0.7438], ["O", 0.3278, 0.5486, 0.9232], ["O", 0.0836, 0.4228, 0.5321], ["O", 0.5405, 0.2852, 0.7025], ["O", 0.4033, 0.3867, 0.9036], ["B", 0.3651, 0.5089, 0.519], ["Hf", 0.5059, 0.0293, 0.9387], ["O", 0.461, 0.6129, 0.8169], ["Hf", 0.3925, 0.955, 0.5434], ["O", 0.0822, 0.923, 0.7958], ["O", 0.1855, 0.2364, 0.919], ["O", 0.6872, 0.5294, 0.5043], ["B", 0.6882, 0.6097, 0.535], ["O", 0.5454, 0.1723, 0.6213], ["O", 0.5837, 0.5005, 0.8649], ["Hf", 0.7626, 0.9875, 0.644], ["O", 0.1906, 0.8888, 0.7274], ["Hf", 0.6745, 0.5585, 0.7034], ["O", 0.8458, 0.465, 0.8282], ["O", 0.6275, 0.8958, 0.6295], ["O", 0.1314, 0.3025, 0.6885], ["Hf", 0.2479, 0.365, 0.6548], ["O", 0.7598, 0.6362, 0.8344], ["B", 0.1189, 0.1982, 0.9487], ["O", 0.5997, 0.0928, 0.9854], ["B", 0.8295, 0.1897, 0.6156], ["B", 0.2234, 0.8318, 0.6924], ["B", 0.0201, 0.9935, 0.6355], ["O", 0.5904, 0.749, 0.8736], ["O", 0.5171, 0.687, 0.5977], ["O", 0.878, 0.0456, 0.5222], ["O", 0.6311, 0.6402, 0.9757], ["B", 0.9049, 0.6435, 0.9125], ["O", 0.54, 0.5277, 0.7452], ["O", 0.6933, 0.7193, 0.5268], ["O", 0.2656, 0.7813, 0.9427], ["O", 0.9939, 0.586, 0.5177], ["O", 0.1983, 0.2663, 0.5262], ["O", 0.143, 0.6208, 0.9817], ["O", 0.4194, 0.8961, 0.8778], ["O", 0.2042, 0.5332, 0.6531], ["O", 0.6861, 0.2395, 0.5319], ["O", 0.7607, 0.9025, 0.569], ["O", 0.5821, 0.1021, 0.892], ["O", 0.9062, 0.8361, 0.4988], ["O", 0.6703, 0.0863, 0.479], ["Hf", 0.4679, 0.3773, 0.7426], ["B", 0.952, 0.3457, 0.9422], ["B", 0.1489, 0.3481, 0.5508], ["O", 0.9193, 0.6023, 0.8735], ["B", 0.8701, 0.0546, 0.8931], ["O", 0.0273, 0.0058, 0.6763], ["O", 0.7252, 0.1926, 0.8557], ["B", 0.6295, 0.4595, 0.8965], ["O", 0.7671, 0.0713, 0.9104], ["O", 0.8119, 0.2413, 0.7266], ["Hf", 0.7264, 0.0568, 0.5375], ["O", 0.8036, 0.6344, 0.9319], ["O", 0.6907, 0.5681, 0.5735], ["O", 0.5868, 0.0805, 0.7593], ["O", 0.6491, 0.3291, 0.7705], ["O", 0.2416, 0.4786, 0.8334], ["O", 0.6148, 0.3814, 0.5827], ["O", 0.275, 0.6734, 0.6118], ["Hf", 0.818, 0.3761, 0.7757], ["Hf", 0.5799, 0.9283, 0.77], ["O", 0.9922, 0.7647, 0.5946], ["O", 0.4367, 0.1876, 0.9527], ["O", 0.1204, 0.4977, 0.906], ["O", 0.7587, 0.1165, 0.597], ["O", 0.1376, 0.1207, 0.9772], ["B", 0.2368, 0.7267, 0.8465], ["B", 0.2869, 0.5714, 0.6287], ["Hf", 0.369, 0.6966, 0.5601], ["Hf", 0.3405, 0.226, 0.9048], ["Hf", 0.3821, 0.5118, 0.8565], ["B", 0.8442, 0.5639, 0.8451], ["O", 0.112, 0.0111, 0.6116], ["O", 0.327, 0.6778, 0.8676], ["O", 0.6784, 0.9377, 0.8178], ["O", 0.4608, 0.7548, 0.9504], ["B", 0.3897, 0.2879, 0.811], ["O", 0.1487, 0.7799, 0.669], ["Hf", 0.0654, 0.014, 0.7348], ["O", 0.3776, 0.2469, 0.7715], ["Hf", 0.6508, 0.754, 0.9298], ["Hf", 0.2935, 0.2042, 0.5772], ["O", 0.2408, 0.0383, 0.5604]]}, "definitions": "The barrier for holes is the channel's valence edge less the insulator's, and that for electrons is the insulator's conduction edge less the channel's. By our own rule, the glass's valence edge passes over one filled level for every 20 anions, which in oxides usually puts it 0.2 to 0.7 eV under the highest, and with nitrogen can put it further. Its conduction edge passes over up to as many empty levels that are spread over fewer than ten atoms.", "run_times": ["r²SCAN and HSE06 on the channel's crystal in our DFT code (8 atoms): 52 s on 16 vCPUs (AMD EPYC).", "melt, quench and vibrations of the glass with PET-MAD, 6 runs (110 atoms): 899 to 1,088 s each on 4 vCPUs (Intel Xeon).", "r²SCAN relaxation of the glass in our DFT code, 6 runs (110 atoms): 247 to 1,365 s each on 16 vCPUs (AMD EPYC, Intel Xeon).", "levels of the glass in our DFT code, once with HSE06 and twice with dielectric-dependent PBE0, 6 runs (110 atoms): 320 to 625 s each on 16 vCPUs (AMD EPYC, Intel Xeon).", "melt and quench of the insulator on the channel with PET-MAD, 10 runs (265 atoms): 1,028 to 1,504 s each on 16 vCPUs (AMD EPYC).", "r²SCAN relaxation of the stack in our DFT code, 10 runs (265 atoms): 371 to 854 s each on 16 vCPUs (AMD EPYC, Intel Xeon)."]}